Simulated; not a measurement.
{"formula": "Sr2FeNbO6", "space_group": "I4/m", "property": "electronic permittivity and Born charges", "method": {"name": "HSE06 perturbation theory, with the ions held, on the structure from r²SCAN+U (U = 2.5 eV on Fe), in its magnetic order and averaged over that order's domains", "program": "dft", "known_error": "In our tests of HSE06 on 15 magnetic insulators, beside four in which it gave no value or didn't finish, the electronic permittivity was typically 6% from the measured one, and no crystal's mean error was much over 10%, except in two compounds of Eu, whose values were 20 and 51% too high."}, "notes": ["The indices and the reflectance, at normal incidence, hold well below the gap and above the vibrations, and the polarisability is by Clausius and Mossotti's relation. A single permittivity is a mean over directions, and the single index and the reflectance follow from the mean electronic permittivity. The principal indices are listed lowest first, and the birefringence is their spread.", "Tensors have x along a and y in the plane of a and b, and a Born tensor is that of the atom at its site's listed position, with a row for each direction of the field. An element's sites are numbered in the structure's order.", "The structure's stability wasn't tested in HSE06.", "The remaining notes are on the crystal's structure and ground state.", "In our tests on oxides, the gap in r²SCAN with a U missed measured ones by 0.5 eV on average, and was about as often too wide as too narrow.", "r²SCAN+U can choose the wrong magnetic order, or give one to a crystal that really has none."], "values": {"electronic_permittivity": 4.76, "refractive_index": 2.18, "principal_refractive_indices": [2.18, 2.18, 2.187], "birefringence": 0.007, "reflectance_below_the_gap": 0.138, "electronic_polarisability_Å3_per_formula_unit": 16.6, "electronic_permittivity_tensor": [[4.75, 0, 0], [0, 4.75, 0], [0, 0, 4.78]], "born_charges_e": [{"site": "Sr", "mean": 2.52, "tensor": [[2.48, -0.03, 0], [0.03, 2.48, 0], [0, 0, 2.61]]}, {"site": "Fe", "mean": 4.83, "tensor": [[4.82, 0.35, 0], [-0.35, 4.82, 0], [0, 0, 4.84]]}, {"site": "Nb", "mean": 7.39, "tensor": [[7.4, -0.33, 0], [0.33, 7.4, 0], [0, 0, 7.37]]}, {"site": "O1", "mean": -2.87, "tensor": [[-1.86, -0.02, 0], [0.02, -1.86, 0], [0, 0, -4.87]]}, {"site": "O2", "mean": -2.88, "tensor": [[-3.56, -1.46, 0], [-1.5, -3.17, 0], [0, 0, -1.92]]}]}, "structure": {"cell": {"a": 5.592, "c": 8.012}, "sites": [["Sr", "4d", 0, 0.5, 0.25], ["Fe", "2a", 0, 0, 0], ["Nb", "2b", 0, 0, 0.5], ["O", "4e", 0, 0, 0.2523], ["O", "8h", 0.2149, 0.2895, 0]], "relaxed_in": "r²SCAN+U (U = 2.5 eV on Fe)", "starting_structure": "a calculated one from the Open Quantum Materials Database"}, "ground_state": {"method": "r²SCAN+U", "program": "dft", "energy_above_hull_meV_per_atom": 0, "magnetic_order": "antiferromagnetic"}, "run_times": {"this_property": ["HSE06 single point (20 atoms, 24 k-points, spin-polarised): 71 s on 16 vCPUs (Intel Xeon).", "HSE06 DFPT permittivity and Born charges with their ground state (20 atoms, 24 k-points, further k-points of its own for the field's response, spin-polarised): 14 min on 32 vCPUs (Intel Xeon).", "Together these used 7.7 vCPU-hours."]}}